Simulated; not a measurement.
{"formula": "Rb2SnBr5Cl", "space_group": "I4mm", "property": "electric field gradients and quadrupole couplings", "method": {"name": "r²SCAN+rVV10", "program": "dft", "known_error": "In our tests on 74 crystals, 83 quadrupole couplings of various elements lay typically 10% from the measured ones, and within 25% four times in five, though small ones can be far off."}, "notes": ["The gradients are for atoms at rest. Vzz is the tensor's principal value of largest size. A coupling is the size of eQVzz/h, for the isotope's tabulated quadrupole moment Q (Stone, IAEA, INDC(NDS)-0833, 2021). A site's number counts its element's sites in the structure's order.", "Spin–orbit coupling is left out, which can move the gradients at and beside Sn. In our tests it moved some heavy elements' by next to nothing, and Bi's in Bi₂Se₃ by over half.", "The remaining notes are on the crystal's structure and ground state.", "The gap of a halide in r²SCAN+rVV10 is typically 25 to 35% too narrow, by our tests."], "structure": {"cell": {"a": 7.458, "c": 10.429}, "sites": [["Rb", "4b", 0, 0.5, 0], ["Sn", "2a", 0, 0, 0.2489], ["Br", "2a", 0, 0, 0.4992], ["Br", "8c", 0.2476, 0.2476, 0.2498], ["Cl", "2a", 0, 0, 0.0133]], "relaxed_in": "r²SCAN+rVV10", "starting_structure": "a calculated one from the Alexandria database"}, "values": {"sites": {"Rb": {"Vzz_1e21_V_per_m2": 0.38, "asymmetry": 0.03, "isotope": "87Rb", "quadrupole_coupling_size_MHz": 1.22, "highest_NQR_line_MHz": 0.609}, "Sn": {"Vzz_1e21_V_per_m2": -0.117, "asymmetry": 0.0}, "Br1": {"Vzz_1e21_V_per_m2": 35.5, "asymmetry": 0.0, "isotope": "79Br", "quadrupole_coupling_size_MHz": 265, "highest_NQR_line_MHz": 132}, "Br2": {"Vzz_1e21_V_per_m2": 35.1, "asymmetry": 0.0, "isotope": "79Br", "quadrupole_coupling_size_MHz": 262, "highest_NQR_line_MHz": 131}, "Cl": {"Vzz_1e21_V_per_m2": 16.4, "asymmetry": 0.0, "Vzz_axis": "along c (towards a neighbouring Sn)", "isotope": "35Cl", "quadrupole_coupling_size_MHz": 32.4, "highest_NQR_line_MHz": 16.2}}}, "ground_state": {"method": "r²SCAN+rVV10", "program": "dft", "energy_above_hull_meV_per_atom": 3, "magnetic_order": "none"}, "notes_on_the_results": {"notes": ["By Löwdin's projections, Cl's p orbital along the axis of Vzz holds 1.62 electrons, and the two across it 1.94 each on average. These counts move charge from anions to cations, so they compare only between sites with like neighbours, and to about 0.03 electron. In our tests such counts followed large changes of a gradient, but not always those of about 10%."]}, "run_times": {"this_property": ["r²SCAN+rVV10 single point with electric field gradients (9 atoms, 5×5×5 k-mesh): 30 s on 4 vCPUs (Intel Xeon).", "r²SCAN+rVV10 single point (9 atoms, 5×5×5 k-mesh): 37 s on 4 vCPUs (Intel Xeon).", "Together these used 4.5 vCPU-minutes."]}}